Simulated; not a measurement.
{"formula": "TiNbVMo", "space_group": "F-43m", "property": "plasma frequency and Fermi velocity", "method": {"name": "r²SCAN", "program": "The DFT code and BoltzTraP2 26.3.1", "known_error": "In our tests on 28 metals, its plasma frequencies missed the measured ones by 13% in the median and were mostly too high, most of all in the magnets Fe and FeSn, at 1.7 and 2.6 times the measured."}, "notes": ["BoltzTraP2 interpolated the bands from 3818 irreducible k-points. The sums over the Fermi surface are at 300 K, without spin–orbit coupling. The plasma frequency is Drude's, unscreened. All electrons are taken to have one mean free path λ, which isn't calculated. Correlations that make electrons heavier are left out.", "These are the figures of the magnetic order that is given, and can change much with that order.", "The remaining notes are on the crystal's structure and ground state.", "A non-collinear magnetic order, of which none was calculated, may be lower.", "r²SCAN can give a metal moments that are too large, or that the real one lacks, and can choose the wrong order."], "caution": "The crystal's structure or ground state is in some doubt; see the notes after the results.", "values": {"plasma_frequency_eV": 4.37, "rms_fermi_velocity_1e5_m_per_s": 3.69, "resistivity_times_mean_free_path_1e-16_ohm_m2": 10.5}, "structure": {"cell": {"a": 6.379}, "sites": [["Ti", "4a", 0, 0, 0], ["Nb", "4b", 0.5, 0.5, 0.5], ["V", "4c", 0.25, 0.25, 0.25], ["Mo", "4d", 0.75, 0.75, 0.75]], "relaxed_in": "r²SCAN", "starting_structure": "a calculated one from the Alexandria database"}, "ground_state": {"method": "r²SCAN", "program": "dft", "energy_above_hull_meV_per_atom": 27, "magnetic_order": "antiferromagnetic"}, "notes_on_the_results": {"notes": ["On their own k-mesh, these sums have 0.87 states per eV and atom at the Fermi level.", "The remaining notes are on the crystal's structure and ground state.", "In its magnetic order, a distortion strains the crystal by up to 1.1% and shifts atoms by up to 0.01 Å, which is averaged out in the structure that is given."]}, "run_times": {"this_property": ["r²SCAN single point with band energies, 14 runs (8 atoms, 864 k-points, spin-polarised): from 11 s (bands at 88 k-points) to 1.7 min (bands at 764 k-points) on 16 vCPUs, summing to 11 min.", "BoltzTraP2, band interpolation and Boltzmann transport, 4 runs (8 atoms, 18 bands): from 6 s (88 irreducible k-points) to 16 s (1,248 irreducible k-points) on 4 vCPUs (Intel Xeon), summing to 36 s.", "BoltzTraP2, band interpolation and Boltzmann transport (8 atoms, 18 bands, 3,818 irreducible k-points): 57 s on 32 vCPUs (AMD EPYC).", "Together these used 3.4 vCPU-hours."]}}